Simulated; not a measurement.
{"formula": "Tl2BeBr4", "space_group": "P2_1/m", "property": "Bader charges", "method": {"name": "r²SCAN+rVV10, with Bader's analysis of the density", "program": "our DFT code", "known_error": "In our tests on over 100 crystals, our DFT code's and VASP's mean charges of an element differed by 0.01 e in the median, and by about 0.3 e at most, in perchlorates, where our DFT code's match a calculation with all the electrons."}, "notes": ["A Bader charge is not an oxidation state: in a salt it's usually smaller, and in an alloy it also counts how the atoms share the space.", "Our own script averages the atoms' charges, and gives any maximum of the density on a bond between two like atoms of a non-metal or metalloid to those atoms.", "The values leave out spin–orbit coupling.", "The remaining notes are on the crystal's structure and ground state.", "Without spin–orbit coupling, the gap in r²SCAN+rVV10 of a halide of Tl or Pb is typically about 10% too narrow.", "With spin–orbit coupling a gap in r²SCAN+rVV10 is usually too narrow, so it needn't be nearer the real one than the gap without."], "structure": {"cell": {"a": 6.607, "b": 7.066, "c": 9.165, "beta": 99.95}, "sites": [["Tl", "2e", 0.1298, 0.25, 0.3926], ["Tl", "2e", 0.6743, 0.25, 0.9737], ["Be", "2e", 0.1592, 0.25, 0.782], ["Br", "2e", 0.1775, 0.25, 0.0259], ["Br", "2e", 0.8449, 0.25, 0.662], ["Br", "4f", 0.3167, 0.0017, 0.7158]], "relaxed_in": "r²SCAN+rVV10", "starting_structure": "a calculated one from the Alexandria database"}, "values": {"mean_charges_e": {"Tl": 0.72, "Be": 1.68, "Br": -0.78}, "mean_basin_volumes_Å3": {"Tl": 31.4, "Be": 2.1, "Br": 36.4}}, "ground_state": {"method": "r²SCAN+rVV10", "program": "our DFT code", "energy_above_hull_meV_per_atom": 9, "magnetic_order": "none"}, "notes_on_the_results": {"notes": ["The remaining notes are on the crystal's structure and ground state.", "The crystal lies 9 meV per atom above another structure of this formula, one built by analogy with a form of Tl₂ZnI₄, in space group P2_1/m too but with its atoms arranged differently."]}, "run_times": {"this_property": ["Our DFT code, r²SCAN+rVV10 single point with Bader charges (14 atoms, 90 k-points): 6 s on 16 vCPUs (AMD EPYC)."]}}